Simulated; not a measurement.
{"formula": "Ba2MgC6O6N6", "space_group": "R-3", "property": "point defect", "of": {"defect": "Ba on Mg's site"}, "method": {"name": "HSE06 supercell at one k-point, with the atoms held where r²SCAN left them after a search in PBEsol, and corrected for its size", "program": "VASP 6.6.1, with our DFT code for the band gap and the permittivities, and pydefect 0.10.1 for the correction", "known_error": "This sort of defect wasn't checked systematically, but donors' levels deeper than 0.1 eV were 0.3 eV from measured ones on average, and anion vacancies' 0.5 eV; it binds localised holes less deeply than our study in r²SCAN, by up to 2 eV in the widest gaps."}, "notes": ["Charges from +2 to −2 were calculated, in a supercell of 84 atoms whose images lie 9.9 Å apart. There, at one mean-value k-point, away from Γ, VASP relaxed 16 defect structures with PBEsol, and then, with r²SCAN, the best at each charge that the defect held. A relaxation stops, often at its first step in the second functional, once it is predicted to gain under 4 meV more in the first or 8 meV in the second, and that gain is counted. One that runs out of steps may have up to 50 meV left. The size correction (after Kumagai and Oba) uses a static permittivity of 6.9 to 8.7 by axis.", "An electron that might trap itself beside it wasn't sought.", "The remaining notes are on the crystal's structure and ground state.", "The gap in r²SCAN is typically 20 to 30% too narrow, by our tests."], "caution": "Some of these results are doubtful; see the notes after them.", "structure": {"cell": {"a": 6.986, "c": 16.975}, "sites": [["Ba", "6c", 0, 0, 0.216], ["Mg", "3a", 0, 0, 0], ["C", "18f", 0.0583, 0.2121, 0.5896], ["O", "18f", 0.0265, 0.7772, 0.0778], ["N", "18f", 0.0595, 0.219, 0.4101]], "relaxed_in": "r²SCAN", "starting_structure": "a measured one from the Crystallography Open Database"}, "values": {"stable_charges": null, "transition_levels": null}, "ground_state": {"method": "r²SCAN", "program": "our DFT code", "energy_above_hull_meV_per_atom": 2, "magnetic_order": "none"}, "notes_on_the_results": {"notes": ["VASP then ran HSE06 on two of the defect's structures and on the perfect cell, with the atoms held. Those are the states that were stable in r²SCAN or might become so, and the hybrid hasn't tested any other charge. The valence-band top is the perfect cell's highest level, moved by r²SCAN's step from its k-point to the true top, and the gap of 5.7 eV is HSE06's by our DFT code.", "Its levels in HSE06 aren't settled, since the study in r²SCAN, with self-interaction taken out, traps a hole on it, and the hybrid binds it less than that study does, and by under 0.6 eV if at all, on a structure from that study.", "Counting from the valence-band top, the study from r²SCAN's energies, in the same gap, has (+1/0) at 0.71 eV. That study's energy at a charge of +1 isn't plain r²SCAN's, whose self-interaction tends to spread a carrier. The trapped hole's energy is taken from its orbital, as calculated in the same structure without that carrier.", "These further numbers aren't settled. By HSE06's own states, at +1 and 0, (+1/0) lies 0.11 eV above the valence-band top."]}, "run_times": {"this_property": ["Our DFT code, r²SCAN single point (21 atoms, 50 k-points): 9 s on 4 vCPUs (AMD EPYC).", "Our DFT code, HSE06 single point with band energies (21 atoms, 3×3×3 k-mesh, bands at 2 k-points): 35 s on 16 vCPUs (AMD EPYC).", "Our DFT code, r²SCAN single point with band energies (21 atoms, 98 k-points, bands at 4 k-points): 12 s on 4 vCPUs (AMD EPYC).", "Our DFT code, r²SCAN DFPT Γ-point phonons, permittivity and Born charges with their ground state (21 atoms, 50 k-points, further k-points of its own for the field's response): 28 s on 16 vCPUs (AMD EPYC).", "pydefect, finite-size charge corrections, 19 runs: 2 to 5 s each on 4 vCPUs, summing to 54 s.", "Its runs, timed or not, include those on the perfect crystal, and the semilocal search for the defect's structures."]}}